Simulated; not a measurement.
{"formula": "FeCH3PO3·H2O", "space_group": "P2_1", "property": "one free layer's structure and bands, and the energy to peel it off the crystal", "method": {"name": "r²SCAN+rVV10, with HSE06 for the gap that is marked so", "program": "dft", "known_error": "Layers with moments or a Hubbard U are all but untested against measurement, and in our tests of r²SCAN+rVV10 on others its exfoliation energies lay within the wide scatter of measurements for three crystals and 35% under the one measurement for a fourth, the gaps of 11 monolayers were on average a fifth narrower than tunnelling spectra give on a substrate (which itself narrows them), and the ionisation energies of three dichalcogenides were within 0.15 eV of the usual values on a substrate, so that with the narrow gaps their affinities came out 0.4 to 0.6 eV too large, while wide-gap BN's ionisation energy was 1.5 eV too small. Those tests were all without HSE06."}, "notes": ["X lies along the layer's a, and Y along its b.", "The layer's values leave out spin–orbit coupling.", "The free layer keeps the order of spins that it has within the crystal, and no other was tried.", "The shortest contact between the crystal's layers is H–H.", "The layer was relaxed with about 14 Å of vacuum between its images, keeping its symmetry, and wasn't tested for distortions or unstable vibrations. Its cell is converged to about 0.3% by its stress, with any steps made between relaxations in fixed cells.", "The space group and the ground state are the bulk crystal's, as are the sizes of the errors in the later notes, though their warnings about the method hold for the layer too.", "The remaining notes are on the crystal's structure and ground state.", "Without a U, the gap in r²SCAN+rVV10 of a compound with moments on an open d shell can be several times too narrow.", "r²SCAN+rVV10 can choose the wrong magnetic order, or give one to a crystal that really has none."], "caution": "Some of these results are doubtful; see the notes after them.", "structure": {"free_layer": {"layer_group_in_its_standard_setting": "p2_111", "cell": {"a": 4.751, "b": 5.662, "gamma": 90.0}, "columns": ["element", "x", "y", "height_Å", "moment_within_its_sphere_μB"], "atoms": [["Fe", 0.4942, 0.2459, -0.23, -3.37], ["Fe", 0.9942, 0.7541, 0.23, 3.37], ["H", 0.5481, 0.6084, -3.95, 0.0], ["H", 0.5632, 0.9219, -3.84, 0.0], ["H", 0.872, 0.7504, -3.545, 0.0], ["H", 0.1001, 0.0895, -1.847, 0.0], ["H", 0.045, 0.3601, -1.755, 0.0], ["H", 0.545, 0.6399, 1.755, 0.0], ["H", 0.6001, 0.9105, 1.847, 0.0], ["H", 0.372, 0.2496, 3.545, 0.0], ["H", 0.0632, 0.0781, 3.84, 0.0], ["H", 0.0481, 0.3916, 3.95, 0.0], ["C", 0.644, 0.757, -3.427, 0.0], ["C", 0.144, 0.243, 3.427, 0.0], ["P", 0.5581, 0.7407, -1.69, 0.0], ["P", 0.0581, 0.2593, 1.69, 0.0], ["O", 0.1925, 0.2425, -1.878, -0.01], ["O", 0.2421, 0.7478, -1.525, 0.03], ["O", 0.6971, 0.515, -1.103, -0.02], ["O", 0.7079, 0.9482, -0.954, 0.0], ["O", 0.2079, 0.0518, 0.954, 0.0], ["O", 0.1971, 0.485, 1.103, 0.02], ["O", 0.7421, 0.2522, 1.525, -0.03], ["O", 0.6925, 0.7575, 1.878, 0.01]], "relaxed_in": "r²SCAN+rVV10"}, "bulk_crystal": {"cell": {"a": 5.662, "b": 4.751, "c": 8.596, "beta": 90.47}, "sites": [["Fe", "2a", 0.2458, 0, 0.4737], ["H", "2a", 0.0804, 0.4263, 0.9465], ["H", "2a", 0.0866, 0.3939, 0.2861], ["H", "2a", 0.2536, 0.1203, 0.9115], ["H", "2a", 0.3571, 0.4511, 0.2976], ["H", "2a", 0.3925, 0.444, 0.9623], ["C", "2a", 0.2458, 0.3485, 0.8986], ["P", "2a", 0.2614, 0.4364, 0.697], ["O", "2a", 0.0533, 0.287, 0.6106], ["O", "2a", 0.2401, 0.3025, 0.2835], ["O", "2a", 0.2543, 0.7526, 0.6782], ["O", "2a", 0.4868, 0.2978, 0.6288]], "relaxed_in": "r²SCAN+rVV10", "starting_structure": "a calculated one from the Materials Project"}}, "values": {"exfoliation_energy_meV_per_Å2": 9.8, "exfoliation_energy_meV_per_atom": 11, "layer_band_gap_eV": 1.37, "layer_gap_is_direct": null, "layer_least_direct_gap_eV": 1.38, "layer_least_direct_gap_at": "S", "layer_band_gap_hse06_eV": 3.8, "layer_ionisation_energy_eV": 3.02, "layer_electron_affinity_eV": 1.64, "layer_magnetic_order": "antiferromagnetic", "layer_thickness_between_outermost_nuclei_Å": 7.9, "layer_strain_when_freed_percent": 0.0, "layer_spacing_in_the_crystal_Å": 8.6, "shortest_contact_between_layers_Å": 2.42}, "ground_state": {"method": "r²SCAN+rVV10", "program": "dft", "energy_above_hull_meV_per_atom": 44, "magnetic_order": "antiferromagnetic"}, "notes_on_the_results": {"notes": ["The layer's gap comes out indirect, with its valence top at S and its conduction bottom at a point 0.7 of the way from Γ to X, but by under 0.1 eV, too little for the method to settle.", "In HSE06, by the DFT code, at the same positions and without spin–orbit coupling, the layer's gap is 3.80 eV. The crystal's gap in HSE06 is 4.11 eV.", "Another pattern of opposed spins may be lower in the crystal.", "The remaining notes are on the crystal's structure and ground state.", "The crystal's relaxation began in space group Pc with 24 atoms in the primitive cell, and didn't keep that symmetry."]}, "run_times": {"this_property": ["r²SCAN+rVV10 single point, 5 runs (spin-polarised): from 21 s (24 atoms, 20 k-points, cell with vacuum) to 34 s (48 atoms, 40 k-points) on 16 vCPUs (AMD EPYC), summing to 2.4 min.", "r²SCAN+rVV10 relaxation in a fixed cell (48 atoms, 10 k-points, spin-polarised, cell with vacuum, 8 steps): 74 s on 16 vCPUs (AMD EPYC).", "r²SCAN+rVV10 single point with band energies, 2 runs (24 atoms, 20 k-points, spin-polarised, cell with vacuum): 37 s (bands at 36 k-points) and 57 s (bands at 80 k-points) on 16 vCPUs (AMD EPYC).", "HSE06 single point with band energies (24 atoms, 18 k-points, bands at 2 k-points, spin-polarised, cell with vacuum): 73 s on 32 vCPUs (AMD EPYC).", "HSE06 single point with band energies (24 atoms, 32 k-points, bands at 5 k-points, spin-polarised): 89 s on 16 vCPUs (AMD EPYC).", "Together these used 2.4 vCPU-hours."]}}